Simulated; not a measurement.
{"formula": "TlPbBr2Cl", "space_group": "Cmcm", "property": "spin–orbit splittings at the band edges", "method": {"name": "r²SCAN with spin–orbit coupling", "program": "dft", "known_error": "In our tests on 11 semiconductors with no atom heavier than tellurium, r²SCAN's split-off energies were typically 5% under the measured ones (in Carrier and Wei, arXiv:cond-mat/0403409), while its gaps are usually too narrow, and its spin splittings have had only one test against measurement (Sakano et al., arXiv:1205.3005)."}, "notes": ["The bands, and so the gap, were made self-consistent with spin–orbit coupling, with no atom moved.", "The crystal has an inversion, which with time reversal keeps every level twofold, so no band's spins are split.", "Coordinates of k are in the reciprocal axes of the conventional cell.", "The remaining notes are on the crystal's structure and ground state.", "Without spin–orbit coupling, the gap in r²SCAN+rVV10 of a halide of Tl or Pb is typically about 10% too narrow.", "With spin–orbit coupling a gap in r²SCAN+rVV10 is usually too narrow, so it needn't be nearer the real one than the gap without."], "values": {"r²SCAN_gap_without_the_coupling_eV": 3.01, "r²SCAN_gap_with_the_coupling_eV": 2.42, "valence_top_at": "near k = (0.25, 0, 0)", "conduction_bottom_at": "zone-boundary point k = (0, 1, 0)", "valence_spin_splitting_meV": 0, "valence_spin_splitting_coefficient_α_eV_Å": 0, "conduction_spin_splitting_meV": 0, "conduction_spin_splitting_coefficient_α_eV_Å": 0}, "structure": {"cell": {"a": 4.378, "b": 14.022, "c": 10.629}, "sites": [["Tl", "4c", 0, 0.2609, 0.25], ["Pb", "4a", 0, 0, 0], ["Br", "8f", 0, 0.3568, 0.557], ["Cl", "4c", 0, 0.9238, 0.25]], "relaxed_in": "r²SCAN+rVV10", "starting_structure": "a calculated one, made by putting other elements into a structure from the Materials Project or the Crystallography Open Database and relaxing it with the learned potential PET-OMat"}, "ground_state": {"method": "r²SCAN+rVV10", "program": "dft", "energy_above_hull_meV_per_atom": 19, "magnetic_order": "none"}, "notes_on_the_results": {"notes": ["Without the coupling, neither edge is a threefold level that lies clear of the other bands, so no split-off energy is given."]}, "run_times": {"this_property": ["r²SCAN single point, 2 runs (10 atoms): 8 s (48 k-points) and 10 s (144 k-points) on 4 vCPUs (Intel Xeon).", "r²SCAN single point with band energies, 3 runs (10 atoms, 48 k-points): from 11 s (bands at 22 k-points) to 16 s (bands at 53 k-points) on 4 vCPUs (Intel Xeon), summing to 39 s.", "r²SCAN+SOC single point with band energies (10 atoms, 48 k-points, with a search for the band edges over many further k-points): 15 s on 16 vCPUs (Intel Xeon).", "Together these used 7.8 vCPU-minutes."]}}